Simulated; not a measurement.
{"formula": "Zn3GaAlSe6", "space_group": "R3", "property": "point defect", "of": {"defect": "Al vacancy"}, "method": {"name": "r²SCAN supercell at one k-point, searched from several starting structures in PBEsol, corrected for its size, and set against HSE06's band edges", "program": "VASP 6.6.1, with our DFT code for the band edges and the permittivity, and pydefect 0.10.1 for the correction", "known_error": "This sort of defect wasn't checked systematically, but donors' levels deeper than 0.1 eV were 0.4 eV from measured ones on average, and anion vacancies' 0.6 eV, and localised holes were up to 0.8 eV too deep; formation energies were 0.5 eV off for Schottky and Frenkel pairs, nearly all in halides, and a like calculation of neutral oxygen vacancies was 0.8 eV off."}, "notes": ["Charges from +3 to −3 were calculated, in a supercell of 55 atoms whose images lie 10.2 Å apart. There, at one mean-value k-point, away from Γ, VASP relaxed 46 defect structures with PBEsol, and then, with r²SCAN, the best at each charge that the defect held. A relaxation stops, often at its first step in the second functional, once it is predicted to gain under 4 meV more in the first or 8 meV in the second, and that gain is counted. One that runs out of steps may have up to 50 meV left. The size correction (after Kumagai and Oba) uses a static permittivity of 9.0 to 9.7 by axis.", "At a charge of −1 or above, the vacancy's holes can bond the anions around it in many ways. So further starting structures brought those anions together, or moved one towards the empty site. The most promising new structures, if any, were also relaxed in r²SCAN, and count where it finds them clearly lower. A still lower one isn't ruled out.", "The remaining notes are on the crystal's structure and ground state.", "The gap in r²SCAN is typically 20 to 30% too narrow, by our tests."], "caution": "Some of these results are doubtful; see the notes after them.", "values": {"host_band_gap_eV": 2.58, "stable_charges": null, "transition_levels": [{"charges": "-1/-2", "above_valence_band_eV": null, "below_conduction_band_eV": null}, {"charges": "-2/-3", "above_valence_band_eV": 1.73, "below_conduction_band_eV": 0.85, "kind": "hole localised at the defect"}], "formation_energy_with_fermi_level_at_valence_band_top_eV": {"+1": 1.78, "-1": null, "-2": 4.14, "-3": 5.87}, "formation_energy_with_fermi_level_in_mid_gap_eV": 1.56, "growth_for_these_energies": {"favours_the_defect": "most", "chemical_potentials_from_elements_at_0_K_eV": {"Al": -2.62}, "in_equilibrium_with": ["the phases into which the crystal would decompose, in its place", "elemental Se", "solid ZnSe from the Materials Project", "solid ZnAl₂Se₄ from the Materials Project"]}, "opposite_growth": {"chemical_potentials_from_elements_at_0_K_eV": {"Al": -1.22}, "in_equilibrium_with": ["the phases into which the crystal would decompose, in its place", "solid ZnSe from the Materials Project", "solid ZnAl₂Se₄ from the Materials Project", "solid ZnGa₂Se₄ from the Materials Project", "solid GaSe from the Materials Project"], "adds_to_formation_energy_eV": 1.4}, "unpaired_electrons": {"-2": 1, "-3": 0}, "capture_of_a_carrier": {"charge_before": -2, "captures": "electron", "zero_phonon_line_eV": 0.85, "relaxation_energy_eV": 0.35, "mean_phonon_energy_meV": 23, "huang_rhys_factor": 15.2, "classical_barrier_to_nonradiative_capture_eV": 0.18, "emission_peak_if_radiative_eV": 0.5, "emission_width_at_300_K_eV": 0.33}}, "structure": {"cell": {"a": 6.867, "c": 19.354}, "sites": [["Zn", "9b", 0.0057, 0.3154, 0], ["Ga", "3a", 0, 0, 0.1647], ["Al", "3a", 0, 0, 0.5006], ["Se", "3a", 0, 0, 0.2907], ["Se", "3a", 0, 0, 0.6261], ["Se", "3a", 0, 0, 0.9478], ["Se", "9b", 0.0005, 0.3363, 0.127]], "relaxed_in": "r²SCAN", "starting_structure": "a calculated one, made by putting other elements into a structure from the Materials Project or the Crystallography Open Database and relaxing it with the learned potential PET-OMat"}, "ground_state": {"method": "r²SCAN", "program": "our DFT code", "energy_above_hull_meV_per_atom": 22, "magnetic_order": "none"}, "notes_on_the_results": {"notes": ["Aligned by the mean electrostatic potential, HSE06's valence-band top lies 0.32 eV below r²SCAN's, and its conduction-band bottom 0.18 eV above r²SCAN's, whose gap is 2.09 eV with the supercell's settings. Unless it is said below, a deep level stays put while those edges move, so its depth changes by that edge's shift.", "At the level (−2/−3) the hole is localised on a pair of Se that were 3.79 Å apart. Its energy is taken from the orbital that it empties, in the distorted cell with that orbital filled, since r²SCAN would spread it out, and moves with the valence-band top from r²SCAN to HSE06.", "At a charge of −3, its 4 nearest Se (at first 2.41 Å away) move about 0.05 Å inwards. At a charge of +1, one Se atom nearby moves 2.8 Å, into the empty site, and then has 3 Se at 2.54 to 2.68 Å. At a charge of −2 the defect has the localised hole. It is shared by two Se, which close from 3.79 to 3.43 Å and hold 41% and 33% of its orbital.", "These energies put the crystal 22 meV per atom above its competing phases of other formulas, which is within the functional's error, so it is taken as level with them, which narrows the chemical potentials' range or fixes them.", "At a charge of −2 the defect can capture an electron from the conduction-band bottom, which frees 0.85 eV. The atoms then move, by 4.6 amu^½ Å in mass-weighted distance, and give 0.35 eV to phonons, so the emission peaks at 0.50 eV. Of that relaxation, 0.07 eV is the correction for the cell's size, mostly for the ions' polarisation beyond it. The motion and its forces are only those within the cell. By the forces that set off that motion, the phonons' mean energy is 23 meV, and so the Huang–Rhys factor is 15. That makes the band 0.21 eV wide at half its height in the cold, and 0.33 eV at 300 K. The two states' parabolas cross 0.18 eV up, which is the classical barrier to capture without light. Any error in HSE06's gap passes into these energies. Stiff modes rule the phonons' mean energy, so the Huang–Rhys factor is a lower bound. In our tests in GaN, this method's emission peaks were 0.15 to 0.9 eV too low.", "These further numbers aren't settled. States at a charge of +2, 0 and −1 aren't counted, since this method can't put a further, loosely held hole on the same footing as the trapped first one. If they are counted, then by r²SCAN's own states, at +3, +2, +1, 0, −1, −2 and −3, without the trapped one, (+2/+1) lies 0.34 eV above the valence-band top, the metastable (0/−1) lies 0.43 eV above the valence-band top, (+1/−1) lies 0.77 eV above the valence-band top and (−1/−2) lies 0.98 eV above the valence-band top.", "Whether a charge more positive than −1 is stable isn't known, since that turns on an energy that this method can't give.", "These numbers aren't settled, and are only for information. The charges that came out stable are +1, −2 and −3. With the Fermi level at the valence-band top, the formation energy came out at 3.89 eV or less at a charge of −1. A bound isn't a run's energy, but that of the next charge with a weakly bound carrier added. Counted from the valence-band top, the runs put the level (+1/−2) at 0.79 eV.", "With the Fermi level less than 0.62 eV below the conduction-band bottom its energy is below zero, so it would form until it had pushed the Fermi level back.", "The size correction reaches 2.2 eV, so the energy at a charge of −3 is less sure. At a charge of +1 it has in effect become Se on Al's site beside a vacancy of Se. No barrier to that change was calculated, so a plain vacancy may persist, with other levels. Only the nearest neighbours are listed, so longer bonds may be left out. HSE06 often makes so wide a gap too narrow, by a few tenths of an eV or, in the widest, by over 2 eV, so levels may lie further from one edge or both than is given, and one just inside the true gap may be missed. The edges' error also passes into the formation energies of charged states, and of those with a shallow or localised carrier."]}, "run_times": {"this_property": ["Our DFT code, r²SCAN single point (11 atoms, 50 k-points): 6 s on 4 vCPUs (AMD EPYC).", "Our DFT code, HSE06 single point with band energies (11 atoms, 50 k-points, bands at 2 k-points): 2.1 min on 16 vCPUs (Intel Xeon).", "Our DFT code, r²SCAN single point with band energies (11 atoms, 81 k-points, bands at 4 k-points): 8 s on 4 vCPUs (AMD EPYC).", "Our DFT code, r²SCAN DFPT Γ-point phonons, permittivity and Born charges with their ground state (11 atoms, 4×4×4 k-mesh, further k-points of its own for the field's response): 84 s on 16 vCPUs (AMD EPYC).", "pydefect, finite-size charge corrections, 59 runs: 2 to 5 s each on 4 vCPUs, summing to 2.2 min.", "Its runs, timed or not, include those on the perfect crystal, and any on an element, but not those behind its hull of competing phases."]}}